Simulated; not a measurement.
{"formula": "MnInCl6", "space_group": "C2", "property": "Bader charges", "method": {"name": "r²SCAN+U+rVV10 (U = 1.7 eV on Mn), with Bader's analysis of the density", "program": "our DFT code", "known_error": "In our tests on over 100 crystals, our DFT code's and VASP's mean charges of an element differed by 0.01 e in the median, and by about 0.3 e at most, in perchlorates, where our DFT code's match a calculation with all the electrons."}, "notes": ["Sites are numbered by element in the order of the structure's list, and are given only where an element's atoms differ by 0.05 e or more.", "A Bader charge is not an oxidation state: in a salt it's usually smaller, and in an alloy it also counts how the atoms share the space.", "Our own script averages the atoms' charges, and gives any maximum of the density on a bond between two like atoms of a non-metal or metalloid to those atoms.", "The remaining notes are on the crystal's structure and ground state.", "In our tests on five chlorides and bromides, the gap in r²SCAN with a U was up to 1.5 eV too narrow.", "r²SCAN+U+rVV10 can choose the wrong magnetic order, or give one to a crystal that really has none."], "caution": "The crystal's structure or ground state is in some doubt; see the notes after the results.", "values": {"mean_charges_e": {"Mn": 1.61, "In": 1.74, "Cl": -0.56}, "charges_of_unlike_sites_e": {"Cl1": -0.59, "Cl2": -0.51, "Cl3": -0.57}, "mean_basin_volumes_Å3": {"Mn": 9.4, "In": 13.5, "Cl": 29.1}}, "structure": {"cell": {"a": 6.132, "b": 11.066, "c": 6.087, "beta": 106.92}, "sites": [["Mn", "2a", 0, 0, 0], ["In", "2a", 0, 0.6759, 0], ["Cl", "4c", 0.2267, 0.8387, 0.2452], ["Cl", "4c", 0.2367, 0.0053, 0.7712], ["Cl", "4c", 0.2441, 0.152, 0.2476]], "relaxed_in": "r²SCAN+U+rVV10 (U = 1.7 eV on Mn)", "starting_structure": "a calculated one from the Open Quantum Materials Database"}, "ground_state": {"method": "r²SCAN+U+rVV10", "program": "our DFT code", "energy_above_hull_meV_per_atom": 17, "magnetic_order": "ferromagnetic", "kind_of_order_is_decided_in_this_method": false}, "notes_on_the_results": {"notes": ["The remaining notes are on the crystal's structure and ground state.", "The magnetic order is undecided, since the lowest states are too close to rank with confidence.", "The gap depends on the order: in r²SCAN+U+rVV10 and on the same k-points, another state, with opposed spins and no net moment, has a gap that is 0.13 eV wider."]}, "run_times": {"this_property": ["Our DFT code, r²SCAN+U+rVV10 single point with Bader charges (8 atoms, 192 k-points, spin-polarised): 26 s on 16 vCPUs (Intel Xeon)."]}}